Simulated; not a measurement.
{"material": "amorphous SiO₂/largely crystalline HfO₂ with an oxide layer of 75% Hg and 25% Ta", "family": "dipole layers between amorphous silica and largely crystalline hafnia", "design": {"dopant": "Hg", "codopant": "Ta", "share": 25}, "added_cations_1e14_per_cm2": {"Hg": 5.44, "Ta": 1.81}, "method": "Learned potentials made this structure. NEP89 quenched the two films, and PET-MAD relaxed them, and then, with every mass set to 25 u, melted the middle of the stack at 5000 K, held it at 3200 K for 4.5 ps, cooled it to 1400 K in 9 ps and then to 100 K, and relaxed it. r²SCAN at 500 eV (PAW, Γ point, dipole correction) then relaxed it for up to 12 steps, towards 0.12 eV/Å. Atoms tagged 0 stayed where the potentials put them, and those tagged 2 moved as one body. The undoped stacks' and crystalline oxides' values were calculated beforehand in the DFT code, with the same PAW files. A threshold shift is the vacuum step of a blank, which is the same stack with a layer of HfO₂, less this stack's.", "check_against_measurements": "This method missed its check: for six elements, differences between mean shifts were 0.32 V off, where 0.25 was allowed and predicting no change gives 0.44. That supports a large change's direction, and not its size. The other quantities are unchecked. No measured shift was compared for Hg.", "limits": "There is no silicon channel, gate metal or fixed charge, and the layer was put at the interface by hand. The potentials have no explicit long-range electrostatics. PET-MAD's energies favour large dipoles more than r²SCAN's do, so it probably exaggerates differences between layers. The slab's free faces can set its gap. The melt's height is fixed by an assumed volume for each oxide, which the added thickness mostly repeats.", "note": "This is one small glass. Its step scatters from glass to glass by 0.6 to 1.2 V, depending on the layer, so only the mean of many is a prediction. A state's shares are as the DFT code divides it among the atoms, and another division would give other shares.", "zero_of_the_shifts": "The blank only adds HfO₂ to HfO₂, which should shift nothing, yet its vacuum step lies 0.26 ± 0.05 V from that of the stack with no layer, for an unknown cause. So the zero of these shifts is unsure by about that much, and those from the blank were mostly more negative than the measured ones.", "r2SCAN": {"vacuum_step_hafnia_less_silica_eV": 0.04, "slab_gap_eV": 1.811, "highest_filled_state_shares": {"Si": 0.0, "O": 0.96, "Hf": 0.04, "Hg": 0.0, "Ta": 0.0}, "lowest_empty_state_shares": {"Si": 0.0, "O": 0.49, "Hf": 0.05, "Hg": 0.44, "Ta": 0.02}, "threshold_shift_V": -2.122, "largest_force_left_eV_per_angstrom": 0.509, "dopants": {"Hg": {"effective_coordination_number": 2.57, "oxygen_bond_angstrom": 2.074, "share_of_its_oxygens_on_Si": 0.2, "share_of_its_oxygens_on_Hf": 0.67}, "Ta": {"effective_coordination_number": 5.09, "oxygen_bond_angstrom": 1.958, "share_of_its_oxygens_on_Si": 0.18, "share_of_its_oxygens_on_Hf": 0.64}}, "Si_O_Si_bridges": 44, "oxygens_on_one_Si": 8, "O_O_bonds": 0}, "structure_from_the_learned_potentials": {"cell_angstrom": [10.5, 10.5, 29.0], "elements": "Si Si Si O O Si O Si O O O O O Si O Si O Si O O O Si O O Si O O O O O Si Si Si O Si Si O Si O O O O Si O Si O O O O O Si Si O O O Si Si O O O Si O O Si O O O O O O O O Hf O O O Hf O O O O O O O O O O O Hf Hf O O O O Hf O Hf Hf Hf Hf Hf O O O O Hf O Hf O Hf Hf O O O O Hf O O Hf O Hf Hf Hf O O Hf Hf O Hf Hf O O O O Hf O O O O O O O O O O O O Hg Hg O O O Hg Ta O O O Ta Hg O O Hg Hg", "tags": "1000001001111010101000100000111111001100000110100011111111101111011010001222122122122221111112211121212112121222112111222112211122122121112212211111111111111111111", "positions_angstrom": [[4.234, 7.01, 11.744], [4.351, 6.326, 8.7], [2.448, 8.462, 7.852], [2.838, 4.144, 6.011], [7.627, 9.33, 5.154], [5.653, 1.527, 7.601], [4.951, 0.919, 8.9], [7.677, 0.293, 5.848], [6.146, 0.677, 6.282], [9.042, 4.549, 11.108], [8.622, 6.888, 12.416], [3.9, 6.48, 10.243], [4.773, 8.577, 11.658], [7.079, 5.138, 5.954], [9.478, 8.867, 9.278], [1.261, 4.443, 6.261], [2.236, 4.132, 10.193], [0.442, 7.311, 6.202], [7.417, 1.132, 13.201], [1.574, 8.473, 6.468], [0.241, 3.421, 5.46], [9.214, 2.897, 5.776], [9.761, 1.514, 12.423], [8.537, 1.519, 5.117], [8.112, 7.9, 5.784], [5.745, 7.101, 8.542], [7.882, 7.853, 7.405], [10.353, 6.924, 7.653], [0.186, 2.636, 9.917], [8.568, 9.828, 11.575], [0.039, 7.645, 9.111], [9.424, 10.128, 10.241], [9.005, 6.169, 11.032], [10.411, 6.666, 10.372], [7.291, 6.694, 8.394], [4.309, 4.074, 6.69], [9.141, 9.788, 14.078], [5.926, 1.609, 13.477], [3.362, 9.729, 8.199], [4.557, 2.524, 7.002], [8.149, 4.062, 5.392], [8.451, 0.153, 7.266], [8.473, 1.536, 8.134], [0.43, 0.134, 10.638], [3.381, 0.586, 9.137], [7.405, 5.312, 7.546], [1.486, 8.331, 9.141], [3.285, 7.091, 7.766], [7.002, 2.208, 8.204], [9.685, 7.836, 5.349], [8.737, 0.307, 12.873], [0.376, 1.651, 11.24], [7.907, 6.569, 9.855], [2.988, 7.055, 12.73], [3.26, 0.104, 10.674], [4.024, 10.004, 11.978], [4.949, 4.189, 12.152], [8.741, 0.97, 9.61], [0.91, 4.753, 12.465], [4.376, 4.826, 8.124], [2.027, 3.844, 11.79], [5.287, 5.814, 12.303], [3.416, 4.015, 12.571], [1.446, 3.264, 9.074], [0.984, 4.418, 7.881], [2.372, 1.867, 8.748], [3.118, 2.377, 15.916], [9.368, 2.627, 7.374], [0.245, 7.414, 13.756], [7.318, 6.586, 5.219], [1.026, 5.926, 5.624], [5.529, 4.662, 5.764], [3.125, 6.018, 17.007], [3.768, 6.425, 22.06], [6.255, 1.179, 23.819], [3.768, 9.925, 22.062], [6.228, 2.832, 19.714], [6.297, 6.426, 21.862], [1.05, 6.421, 21.884], [7.99, 3.339, 18.906], [6.254, 4.677, 23.817], [3.456, 1.171, 23.88], [5.044, 1.241, 20.314], [8.695, 8.173, 23.883], [1.01, 4.672, 23.84], [6.255, 8.182, 23.812], [9.024, 2.918, 22.068], [6.921, 7.76, 14.428], [6.034, 9.96, 19.742], [0.37, 5.344, 14.256], [10.038, 7.874, 20.06], [10.126, 1.31, 20.183], [5.268, 3.617, 10.668], [6.297, 9.932, 21.858], [2.307, 6.422, 23.463], [9.052, 5.842, 15.011], [8.601, 4.664, 17.526], [9.986, 10.2, 16.123], [10.142, 1.17, 22.363], [2.091, 8.012, 14.288], [7.548, 9.923, 23.447], [5.002, 8.205, 20.257], [1.051, 9.923, 21.882], [3.637, 7.704, 15.658], [0.881, 1.086, 16.917], [2.306, 2.921, 23.463], [0.032, 4.624, 20.251], [10.139, 4.67, 22.365], [2.297, 6.86, 18.586], [7.548, 6.423, 23.45], [2.306, 9.922, 23.464], [9.024, 9.921, 22.066], [8.757, 1.159, 16.468], [4.794, 10.41, 18.185], [6.299, 2.921, 21.86], [9.121, 1.453, 18.501], [4.409, 4.849, 15.652], [5.165, 2.826, 18.034], [7.547, 2.92, 23.449], [3.455, 8.172, 23.879], [4.886, 4.675, 22.344], [0.738, 6.345, 19.648], [5.934, 6.548, 19.498], [1.052, 2.917, 21.881], [3.77, 2.924, 22.064], [8.967, 7.962, 18.305], [5.37, 3.161, 16.155], [5.382, 4.681, 20.176], [4.885, 8.176, 22.341], [4.887, 1.175, 22.343], [1.787, 6.147, 15.352], [1.011, 8.174, 23.84], [8.694, 4.67, 23.881], [7.67, 6.107, 18.573], [10.14, 8.173, 22.365], [9.652, 9.854, 18.111], [7.151, 8.51, 18.923], [7.131, 4.085, 16.298], [1.011, 1.174, 23.84], [8.697, 1.169, 23.882], [0.545, 3.489, 15.032], [9.025, 6.422, 22.071], [3.454, 4.674, 23.878], [2.244, 4.286, 17.506], [10.138, 3.286, 17.634], [1.288, 9.536, 15.284], [4.907, 6.444, 17.859], [5.752, 6.244, 15.011], [2.834, 0.808, 14.651], [5.809, 3.252, 13.203], [4.992, 0.706, 12.498], [9.112, 8.256, 16.164], [7.262, 3.826, 10.638], [8.776, 7.623, 14.293], [7.369, 0.936, 19.339], [5.537, 1.481, 15.02], [10.08, 6.22, 17.928], [1.292, 2.892, 16.614], [1.341, 2.823, 19.721], [1.69, 2.238, 11.972], [2.963, 9.75, 13.208], [3.182, 1.346, 18.771], [4.274, 9.074, 16.895]]}, "structure_after_r2SCAN": {"cell_angstrom": [10.5, 10.5, 29.0], "elements": "Si Si Si O O Si O Si O O O O O Si O Si O Si O O O Si O O Si O O O O O Si Si Si O Si Si O Si O O O O Si O Si O O O O O Si Si O O O Si Si O O O Si O O Si O O O O O O O O Hf O O O Hf O O O O O O O O O O O Hf Hf O O O O Hf O Hf Hf Hf Hf Hf O O O O Hf O Hf O Hf Hf O O O O Hf O O Hf O Hf Hf Hf O O Hf Hf O Hf Hf O O O O Hf O O O O O O O O O O O O Hg Hg O O O Hg Ta O O O Ta Hg O O Hg Hg", "tags": "1000001001111010101000100000111111001100000110100011111111101111011010001222122122122221111112211121212112121222112111222112211122122121112212211111111111111111111", "positions_angstrom": [[4.199, 7.084, 11.728], [4.351, 6.326, 8.7], [2.448, 8.462, 7.852], [2.838, 4.144, 6.011], [7.627, 9.33, 5.154], [5.653, 1.527, 7.601], [4.959, 0.913, 8.898], [7.677, 0.293, 5.848], [6.146, 0.677, 6.282], [9.023, 4.497, 10.972], [8.653, 6.761, 12.429], [3.898, 6.506, 10.241], [4.775, 8.638, 11.647], [7.079, 5.138, 5.954], [9.491, 8.878, 9.313], [1.261, 4.443, 6.261], [2.267, 4.155, 10.163], [0.442, 7.311, 6.202], [7.424, 1.351, 13.094], [1.574, 8.473, 6.468], [0.241, 3.421, 5.46], [9.214, 2.897, 5.776], [9.803, 1.592, 12.414], [8.537, 1.519, 5.117], [8.112, 7.9, 5.784], [5.745, 7.101, 8.542], [7.882, 7.853, 7.405], [10.353, 6.924, 7.653], [0.222, 2.649, 9.899], [8.558, 9.906, 11.59], [0.039, 7.647, 9.111], [9.446, 10.152, 10.257], [9.008, 6.118, 10.996], [10.407, 6.65, 10.354], [7.291, 6.694, 8.394], [4.309, 4.074, 6.69], [9.081, 9.967, 14.076], [5.908, 1.683, 13.474], [3.362, 9.729, 8.199], [4.557, 2.524, 7.002], [8.149, 4.062, 5.392], [8.451, 0.153, 7.266], [8.473, 1.536, 8.134], [0.449, 0.156, 10.671], [3.384, 0.598, 9.114], [7.405, 5.312, 7.546], [1.487, 8.332, 9.139], [3.285, 7.091, 7.766], [7.002, 2.208, 8.204], [9.685, 7.836, 5.349], [8.714, 0.45, 12.835], [0.41, 1.694, 11.228], [7.899, 6.594, 9.861], [2.913, 7.182, 12.67], [3.256, 0.148, 10.658], [4.041, 10.069, 11.95], [4.887, 4.285, 12.217], [8.777, 0.987, 9.604], [0.852, 4.865, 12.354], [4.376, 4.826, 8.124], [2.002, 3.935, 11.759], [5.239, 5.906, 12.329], [3.342, 4.161, 12.606], [1.474, 3.278, 9.056], [0.984, 4.418, 7.881], [2.391, 1.881, 8.719], [3.006, 2.636, 15.612], [9.368, 2.627, 7.374], [0.182, 7.635, 13.743], [7.318, 6.586, 5.219], [1.026, 5.926, 5.624], [5.529, 4.662, 5.764], [3.085, 6.138, 16.895], [3.588, 6.773, 21.869], [6.075, 1.526, 23.628], [3.588, 10.272, 21.871], [6.126, 3.176, 19.506], [6.118, 6.773, 21.672], [0.87, 6.769, 21.693], [7.892, 3.605, 18.672], [6.074, 5.024, 23.626], [3.276, 1.519, 23.689], [4.754, 1.548, 20.032], [8.515, 8.52, 23.692], [0.83, 5.019, 23.649], [6.075, 8.529, 23.622], [8.844, 3.266, 21.877], [6.872, 7.964, 14.28], [5.953, 10.229, 19.566], [0.325, 5.478, 14.149], [9.944, 8.273, 19.864], [10.09, 1.692, 19.97], [5.205, 3.642, 10.766], [6.117, 10.28, 21.668], [2.127, 6.77, 23.272], [9.025, 5.972, 15.051], [8.559, 4.964, 17.345], [10.04, 10.246, 15.946], [9.962, 1.517, 22.172], [2.071, 8.151, 14.23], [7.368, 10.271, 23.256], [4.815, 8.545, 20.04], [0.872, 10.271, 21.691], [3.552, 7.848, 15.597], [1.443, 1.298, 17.5], [2.126, 3.268, 23.272], [-0.249, 5.035, 20.077], [9.959, 5.017, 22.174], [2.256, 6.895, 18.498], [7.368, 6.77, 23.259], [2.127, 10.27, 23.273], [8.844, 10.268, 21.875], [9.703, 1.646, 16.214], [4.958, 10.674, 17.87], [6.119, 3.269, 21.669], [9.062, 1.718, 18.379], [4.384, 5.042, 15.56], [5.052, 3.087, 17.848], [7.367, 3.267, 23.258], [3.275, 8.52, 23.688], [4.706, 5.022, 22.153], [0.623, 6.704, 19.544], [5.825, 6.882, 19.362], [0.872, 3.264, 21.69], [3.59, 3.271, 21.873], [8.827, 8.194, 18.193], [5.341, 3.329, 15.971], [5.278, 4.994, 19.964], [4.705, 8.524, 22.15], [4.707, 1.522, 22.152], [1.742, 6.276, 15.246], [0.831, 8.521, 23.649], [8.514, 5.017, 23.69], [7.531, 6.4, 18.268], [9.96, 8.52, 22.174], [9.366, 10.178, 17.87], [7.089, 8.719, 18.992], [7.114, 4.207, 16.126], [0.831, 1.522, 23.649], [8.517, 1.516, 23.691], [0.497, 3.676, 14.909], [8.845, 6.769, 21.88], [3.274, 5.021, 23.687], [2.202, 4.293, 17.433], [10.179, 3.626, 17.635], [1.341, 9.714, 15.344], [4.824, 6.754, 17.703], [5.729, 6.451, 14.942], [2.835, 1.031, 14.437], [5.682, 3.342, 13.327], [5.012, 0.77, 12.468], [8.999, 8.419, 16.061], [7.187, 3.843, 10.672], [8.713, 7.682, 14.244], [7.272, 1.262, 19.25], [5.575, 1.482, 15.022], [10.007, 6.54, 17.803], [1.194, 2.985, 16.503], [1.153, 3.405, 19.576], [1.707, 2.318, 11.966], [2.958, 9.862, 13.177], [3.123, 1.406, 18.715], [4.35, 9.273, 16.69]]}, "run_times": ["melt and quench of 2 cells with the learned potential PET-MAD, 64 runs (163 atoms): 2,090 to 4,747 s each on 4 vCPUs (AMD EPYC, Intel Xeon).", "r²SCAN relaxation, 121 runs (163 atoms): 178 to 1,068 s each on 16 vCPUs (AMD EPYC, Intel Xeon).", "HSE06 single point, 3 runs (163 atoms): 569 to 988 s each on 16 vCPUs (AMD EPYC, Intel Xeon)."]}